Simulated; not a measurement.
{"molecule": "Mo(O)MeCl", "what": "How chloro(methyl)oxomolybdenum ionises, takes up an electron and breaks into ions, in the gas", "formula": "CH3ClMoO", "ligands": {"Me": "methyl"}, "about": "Each species is calculated as one molecule in vacuum, in its lowest form found. Molecules are chosen to fill series, and some have never been made.", "series": ["The ions of MoOClX, in the gas", "The ions of MoOₙMeCl, in the gas", "Ions by the loss of O from MoOClX, in the gas", "Ions by the loss of X from MoOClX, in the gas", "Ions by the loss of Me from MoOₙMeCl, in the gas", "Ions by the loss of Cl from MoOClX, in the gas", "Ions by the loss of Cl from MoOₙMeCl, in the gas"], "method": {"program": "PySCF 2.15.1, with density fitting. Our own code converges most of its orbitals, by direct minimisation, moves the atoms, and does some of its sums in a faster order.", "structures": "Relaxed in ωB97X-D3(BJ) and def2-TZVP (def2-SVP on C and H past 12 atoms), with core potentials beyond Kr, and with diffuse s and p functions for an anion. Differences of its forces gave the harmonic vibrations. Hirshfeld's charges and spins rest on spherical, spin-restricted Hartree–Fock atoms in their ground configurations, with fractional fillings.", "search": "A neutral's shapes, conformers and spins were searched with the learned potential OrbMol-v2, and then with DFT. Each ion was relaxed in its likely spins, first in def2-SVP, from the neutral's structure, from forms that the potential proposed and, with up to 8 atoms, from stretched and bent ones. It's the lowest form that any start reached, even if its bonds changed. Other isomers weren't searched for, and may lie lower.", "energies": "Differences of single points on those structures, with all electrons and scalar relativity (X2C), in x2c-TZVPPall with diffuse s, p and d functions (on H, x2c-TZVPall with a diffuse s). Each electronic state is the lowest found in ωB97X-D3(BJ), and the other methods start from it. Open shells are unrestricted, and so is a singlet where that was found to lower it. The main method is ωB97M-V, whose VV10 term is added after convergence, and B2GP-PLYP is a double hybrid. Each species has the spin that is lowest in ωB97M-V, unless all three other functionals put another lower. PBE0, and r²SCAN more so, tend to spread a hole or an extra electron too widely, which makes such ions too stable. An anion counts only if it holds its electron, in ωB97M-V and at its own structure, since the energy of one that doesn't depends on the basis.", "CCSD(T)": "On BHandHLYP's determinant of the same state, in x2c-QZVPPall with diffuse s to f functions (on H, x2c-TZVPPall with diffuse s and p). The empty orbitals are cut to the natural ones with fillings over about 10⁻⁴, and MP2 adds the rest. The valence is correlated, with the outer core of groups 1 to 12 and the filled d shell of groups 13 and 14. It isn't extrapolated to a complete basis.", "shared_terms": "Every method's value includes the same spin–orbit shift, from two-component X2C with Boettger's screening, in a split-valence basis, with 30% exact and 70% non-collinear Slater exchange, whose spin part is scaled where a transition metal's spin would otherwise change. In tests that scaling itself lowered a state by up to 0.14 eV (2% of an ionisation energy), and which states had it isn't recorded. The shift can also miss much of a degenerate level's lowering, which matters most in small radicals of heavy metals. Adiabatic values and thresholds are for 0 K, with the same unscaled zero-point energies. Vertical ones have none. An affinity is positive where the anion lies below the neutral.", "neutrals_whose_search_was_refined_in_PBE0-D3(BJ)_in_dft": ["MoOCl", "CH3"]}, "checks_against_measurements": ["On 24 measured vertical ionisation energies of transition metals' compounds (d⁰ and d¹⁰ halides and oxides, metallocenes and two carbonyls), ωB97M-V is off by a mean of 0.22 eV (2.3%), which passes the limit of 5% that was set beforehand, as do its trends. It had no case like this one, so this counts as unchecked.", "On 23 measured adiabatic ionisation energies of transition metals' compounds (small oxides, carbonyls, Cp compounds and three monofluorides), ωB97M-V is off by a mean of 0.22 eV (2.9%), which passes the limit of 5% that was set beforehand, as do its trends. It had no case like this one, so this counts as unchecked.", "On 36 measured adiabatic electron affinities of transition metals' compounds (mostly oxides and carbonyls, with only two halides), ωB97M-V is off by a mean of 0.20 eV (9.8%), which passes the limit of 12% that was set beforehand, as do its trends. It had no case like this one, so this counts as unchecked.", "On 14 measured vertical detachment energies (two thirds of them of metal halides' closed-shell anions), ωB97M-V is off by a mean of 0.13 eV (2.7%), but that is too few to judge. It gave no value for 1 more. Its mean signed error is -2.0%, and its largest is 0.22 eV. Its differences between related molecules are 17% off, and 5 of the 5 that are clearly not zero have the right sign. The other methods' mean errors are PBE0-D3(BJ) 11.1% on 14, r²SCAN-D4 15.0% on 14, B2GP-PLYP-D3(BJ) 5.4% on 14, CCSD(T) 1.2% on 14.", "On 16 measured thresholds of dissociative ionisation (of halomethanes, three hydrides and three carbonyls), ωB97M-V is off by a mean of 0.25 eV (2.1%), which passes the limit of 3% that was set beforehand, as do its trends. It had no case like this one, so this counts as unchecked.", "Vertical affinities and the other thresholds have no check of their own."], "check_of_the_search": "120 of these molecules, of up to 25 atoms, were drawn at random and calculated again from other starts, with twice the search. Of 63 main-group ones, 59 kept their ionisation energies and adiabatic affinity within 0.05 eV (about 0.5% of an ionisation energy), and in 1 a value changed by over 0.2 eV or only one search found the ion. Of 57 with a transition metal, 54 kept their ionisation energies and adiabatic affinity within 0.05 eV (about 0.5% of an ionisation energy), and in none a value changed by over 0.2 eV or only one search found the ion.", "check_in_a_second_code": "Psi4 1.11 repeated ωB97M-V's single points for 56 small molecules drawn at random, from its own first guess and with no search for the electronic state. Of 99 adiabatic ionisation energies and affinities, 88 agree within 0.02 eV (about 0.2% of an ionisation energy, or 1% of an affinity), and 9 differ by over 0.1 eV. In 8 of those Psi4's total energies are the higher, as they would be if it stopped in a higher state. The median difference is 0.3 meV. ", "doubts": ["Some of these results are doubtful; see the notes after them."], "ionisation": {"vertical_ionisation_energy": {"eV": {"ωB97M-V": 9.23, "PBE0-D3(BJ)": 9.2, "r²SCAN-D4": 9.04, "B2GP-PLYP-D3(BJ)": 9.12, "CCSD(T)": 9.22}, "agreement": "They agree on its sign, and span 0.19 eV (2% of ωB97M-V's).", "of_which_eV": {"spin–orbit": -0.02}}, "adiabatic_ionisation_energy": {"eV": {"ωB97M-V": 8.47, "PBE0-D3(BJ)": 8.38, "r²SCAN-D4": 8.2, "B2GP-PLYP-D3(BJ)": 8.22, "CCSD(T)": 8.39}, "agreement": "They agree on its sign, and span 0.27 eV (3% of ωB97M-V's).", "of_which_eV": {"zero-point": 0.01, "spin–orbit": 0.0}}, "the_ion's_relaxation_from_the_neutral's_structure_in_ωB97M-V_eV": -0.78, "the_orbital_that_is_emptied_in_ωB97M-V": {"percent_on": {"Mo 4d": 62, "Mo 5s": 16, "C 2p": 11, "O 2p": 6}, "rms_radius_Å": 1.4, "without_that_electron_it_is_a": "doublet"}}, "attachment": {"vertical_electron_affinity": {"eV": {"ωB97M-V": 1.52, "PBE0-D3(BJ)": 1.32, "r²SCAN-D4": 1.27, "B2GP-PLYP-D3(BJ)": 1.43, "CCSD(T)": 1.5}, "agreement": "They agree on its sign, and span 0.25 eV (16% of ωB97M-V's).", "of_which_eV": {"spin–orbit": 0.0}}, "adiabatic_electron_affinity": {"eV": {"ωB97M-V": 1.64, "PBE0-D3(BJ)": 1.41, "r²SCAN-D4": 1.38, "B2GP-PLYP-D3(BJ)": 1.55, "CCSD(T)": 1.63}, "agreement": "They agree on its sign, and span 0.26 eV (16% of ωB97M-V's).", "of_which_eV": {"zero-point": 0.03, "spin–orbit": 0.01}}, "anion's_vertical_detachment_energy": {"eV": {"ωB97M-V": 1.69, "PBE0-D3(BJ)": 1.47, "r²SCAN-D4": 1.41, "B2GP-PLYP-D3(BJ)": 1.57, "CCSD(T)": 1.64}, "agreement": "They agree on its sign, and span 0.28 eV (17% of ωB97M-V's).", "of_which_eV": {"spin–orbit": 0.01}}, "the_ion's_relaxation_from_the_neutral's_structure_in_ωB97M-V_eV": -0.09, "the_extra_electron's_orbital_in_the_relaxed_anion_in_ωB97M-V": {"percent_on": {"Mo 4d": 70, "Mo 5s": 23}, "rms_radius_Å": 1.6, "without_that_electron_it_is_a": "triplet"}}, "breaking": {"a_threshold_is": "The least energy that an electron has to bring, for two parts at rest in their lowest forms. An ion can appear later than that, since no barrier or rate of breaking is calculated, and attachment happens only at the molecule's resonances, which aren't calculated either. A negative threshold means that the step gives out energy. To break a bond into neutrals or an ion pair, an electron usually has to excite the molecule first, which can take several eV more than the energy given. Only the breaks that are listed were calculated, and another, such as one within a ligand or the loss of H2 or HX, may need less.", "breaks": [{"parts": [{"species": "MoMeCl", "name": "chloro(methyl)molybdenum", "spins": {"MoMeCl": "quintet", "MoMeCl⁺": "quartet", "MoMeCl⁻": "sextet"}, "in_ωB97M-V_eV": {"adiabatic ionisation energy": 7.97, "adiabatic electron affinity": 1.48}}, {"species": "O", "name": "oxygen atom", "spins": {"O": "triplet", "O⁺": "quartet", "O⁻": "doublet"}, "in_ωB97M-V_eV": {"adiabatic ionisation energy": 13.79, "adiabatic electron affinity": 1.47}}], "thresholds": [{"bond dissociation energy at 0 K": "Mo(O)MeCl → MoMeCl + O", "eV": {"ωB97M-V": 6.55, "PBE0-D3(BJ)": 6.43, "r²SCAN-D4": 6.73, "B2GP-PLYP-D3(BJ)": 6.88, "CCSD(T)": 6.81}, "agreement": "They agree on its sign, and span 0.45 eV (7% of ωB97M-V's).", "of_which_eV": {"zero-point": -0.1, "spin–orbit": 0.0}}, {"dissociative ionisation": "e⁻ + Mo(O)MeCl → MoMeCl⁺ + O + 2 e⁻", "eV": {"ωB97M-V": 14.52, "PBE0-D3(BJ)": 14.45, "r²SCAN-D4": 14.81, "B2GP-PLYP-D3(BJ)": 14.89, "CCSD(T)": 14.91}, "agreement": "They agree on its sign, and span 0.46 eV (3% of ωB97M-V's).", "of_which_eV": {"zero-point": -0.11, "spin–orbit": -0.03}, "dissociation_energy_of_Mo(O)MeCl⁺_into_these_in_ωB97M-V_eV": 6.05}, {"dissociative ionisation": "e⁻ + Mo(O)MeCl → MoMeCl + O⁺ + 2 e⁻", "eV": {"ωB97M-V": 20.33, "PBE0-D3(BJ)": 20.26, "r²SCAN-D4": 20.42, "B2GP-PLYP-D3(BJ)": 20.53, "CCSD(T)": 20.32}, "agreement": "They agree on its sign, and span 0.27 eV (1% of ωB97M-V's).", "of_which_eV": {"zero-point": -0.1, "spin–orbit": 0.0}, "dissociation_energy_of_Mo(O)MeCl⁺_into_these_in_ωB97M-V_eV": 11.86}, {"dissociative attachment": "e⁻ + Mo(O)MeCl → MoMeCl⁻ + O", "eV": {"ωB97M-V": 5.07, "PBE0-D3(BJ)": 4.95, "r²SCAN-D4": 5.31, "B2GP-PLYP-D3(BJ)": 5.4, "CCSD(T)": 5.21}, "agreement": "They agree on its sign, and span 0.45 eV (9% of ωB97M-V's).", "of_which_eV": {"zero-point": -0.14, "spin–orbit": 0.01}, "dissociation_energy_of_Mo(O)MeCl⁻_into_these_in_ωB97M-V_eV": 6.71}, {"dissociative attachment": "e⁻ + Mo(O)MeCl → MoMeCl + O⁻", "eV": {"ωB97M-V": 5.08, "PBE0-D3(BJ)": 5.06, "r²SCAN-D4": 5.24, "B2GP-PLYP-D3(BJ)": 5.5, "CCSD(T)": 5.42}, "agreement": "They agree on its sign, and span 0.44 eV (9% of ωB97M-V's).", "of_which_eV": {"zero-point": -0.1, "spin–orbit": 0.0}, "dissociation_energy_of_Mo(O)MeCl⁻_into_these_in_ωB97M-V_eV": 6.72}, {"ion pair": "e⁻ + Mo(O)MeCl → MoMeCl⁺ + O⁻ + e⁻", "eV": {"ωB97M-V": 13.05, "PBE0-D3(BJ)": 13.08, "r²SCAN-D4": 13.32, "B2GP-PLYP-D3(BJ)": 13.51, "CCSD(T)": 13.51}, "agreement": "They agree on its sign, and span 0.46 eV (4% of ωB97M-V's).", "of_which_eV": {"zero-point": -0.11, "spin–orbit": -0.03}}]}, {"parts": [{"species": "MoOCl", "name": "chlorooxomolybdenum", "spins": {"MoOCl": "quartet", "MoOCl⁺": "triplet", "MoOCl⁻": "triplet"}, "in_ωB97M-V_eV": {"adiabatic ionisation energy": 8.26, "adiabatic electron affinity": 1.53}}, {"species": "CH3", "name": "methyl radical", "spins": {"CH3": "doublet", "CH3⁺": "singlet", "CH3⁻": "singlet"}, "in_ωB97M-V_eV": {"adiabatic ionisation energy": 9.74, "adiabatic electron affinity": 0.05}}], "thresholds": [{"bond dissociation energy at 0 K": "Mo(O)MeCl → MoOCl + CH3", "eV": {"ωB97M-V": 2.81, "PBE0-D3(BJ)": 2.76, "r²SCAN-D4": 2.66, "B2GP-PLYP-D3(BJ)": 2.8, "CCSD(T)": 2.76}, "agreement": "They agree on its sign, and span 0.15 eV (5% of ωB97M-V's).", "of_which_eV": {"zero-point": -0.15, "spin–orbit": 0.0}}, {"dissociative ionisation": "e⁻ + Mo(O)MeCl → MoOCl⁺ + CH3 + 2 e⁻", "eV": {"ωB97M-V": 11.07, "PBE0-D3(BJ)": 11.09, "r²SCAN-D4": 11.03, "B2GP-PLYP-D3(BJ)": 11.01, "CCSD(T)": 11.11}, "agreement": "They agree on its sign, and span 0.10 eV (1% of ωB97M-V's).", "of_which_eV": {"zero-point": -0.14, "spin–orbit": 0.0}, "dissociation_energy_of_Mo(O)MeCl⁺_into_these_in_ωB97M-V_eV": 2.6}, {"dissociative ionisation": "e⁻ + Mo(O)MeCl → MoOCl + CH3⁺ + 2 e⁻", "eV": {"ωB97M-V": 12.55, "PBE0-D3(BJ)": 12.76, "r²SCAN-D4": 12.82, "B2GP-PLYP-D3(BJ)": 12.57, "CCSD(T)": 12.57}, "agreement": "They agree on its sign, and span 0.27 eV (2% of ωB97M-V's).", "of_which_eV": {"zero-point": -0.11, "spin–orbit": 0.0}, "dissociation_energy_of_Mo(O)MeCl⁺_into_these_in_ωB97M-V_eV": 4.08}, {"dissociative attachment": "e⁻ + Mo(O)MeCl → MoOCl⁻ + CH3", "eV": {"ωB97M-V": 1.29, "PBE0-D3(BJ)": 1.47, "r²SCAN-D4": 1.4, "B2GP-PLYP-D3(BJ)": 1.35, "CCSD(T)": 1.25}, "agreement": "They agree on its sign, and span 0.22 eV (17% of ωB97M-V's).", "of_which_eV": {"zero-point": -0.16, "spin–orbit": -0.01}, "dissociation_energy_of_Mo(O)MeCl⁻_into_these_in_ωB97M-V_eV": 2.93}, {"dissociative attachment": "e⁻ + Mo(O)MeCl → MoOCl + CH3⁻", "eV": {"ωB97M-V": 2.76, "PBE0-D3(BJ)": 2.84, "r²SCAN-D4": 2.79, "B2GP-PLYP-D3(BJ)": 2.85, "CCSD(T)": 2.71}, "agreement": "They agree on its sign, and span 0.14 eV (5% of ωB97M-V's).", "of_which_eV": {"zero-point": -0.18, "spin–orbit": 0.0}, "dissociation_energy_of_Mo(O)MeCl⁻_into_these_in_ωB97M-V_eV": 4.4}, {"ion pair": "e⁻ + Mo(O)MeCl → MoOCl⁺ + CH3⁻ + e⁻", "eV": {"ωB97M-V": 11.02, "PBE0-D3(BJ)": 11.17, "r²SCAN-D4": 11.16, "B2GP-PLYP-D3(BJ)": 11.06, "CCSD(T)": 11.05}, "agreement": "They agree on its sign, and span 0.15 eV (1% of ωB97M-V's).", "of_which_eV": {"zero-point": -0.17, "spin–orbit": 0.0}}]}, {"parts": [{"species": "Mo(O)Me", "name": "methyloxomolybdenum", "spins": {"Mo(O)Me": "quartet", "Mo(O)Me⁺": "triplet", "Mo(O)Me⁻": "triplet"}, "in_ωB97M-V_eV": {"adiabatic ionisation energy": 7.52, "adiabatic electron affinity": 1.08}}, {"species": "Cl", "name": "chlorine atom", "spins": {"Cl": "doublet", "Cl⁺": "triplet", "Cl⁻": "singlet"}, "in_ωB97M-V_eV": {"adiabatic ionisation energy": 12.99, "adiabatic electron affinity": 3.59}}], "thresholds": [{"bond dissociation energy at 0 K": "Mo(O)MeCl → Mo(O)Me + Cl", "eV": {"ωB97M-V": 4.67, "PBE0-D3(BJ)": 4.63, "r²SCAN-D4": 4.69, "B2GP-PLYP-D3(BJ)": 4.71, "CCSD(T)": 4.65}, "agreement": "They agree on its sign, and span 0.08 eV (2% of ωB97M-V's).", "of_which_eV": {"zero-point": -0.06, "spin–orbit": -0.04}}, {"dissociative ionisation": "e⁻ + Mo(O)MeCl → Mo(O)Me⁺ + Cl + 2 e⁻", "eV": {"ωB97M-V": 12.18, "PBE0-D3(BJ)": 12.19, "r²SCAN-D4": 12.28, "B2GP-PLYP-D3(BJ)": 12.13, "CCSD(T)": 12.17}, "agreement": "They agree on its sign, and span 0.15 eV (1% of ωB97M-V's).", "of_which_eV": {"zero-point": -0.05, "spin–orbit": -0.04}, "dissociation_energy_of_Mo(O)MeCl⁺_into_these_in_ωB97M-V_eV": 3.71}, {"dissociative ionisation": "e⁻ + Mo(O)MeCl → Mo(O)Me + Cl⁺ + 2 e⁻", "eV": {"ωB97M-V": 17.65, "PBE0-D3(BJ)": 17.6, "r²SCAN-D4": 17.72, "B2GP-PLYP-D3(BJ)": 17.59, "CCSD(T)": 17.55}, "agreement": "They agree on its sign, and span 0.17 eV (1% of ωB97M-V's).", "of_which_eV": {"zero-point": -0.06, "spin–orbit": -0.01}, "dissociation_energy_of_Mo(O)MeCl⁺_into_these_in_ωB97M-V_eV": 9.18}, {"dissociative attachment": "e⁻ + Mo(O)MeCl → Mo(O)Me⁻ + Cl", "eV": {"ωB97M-V": 3.59, "PBE0-D3(BJ)": 3.75, "r²SCAN-D4": 3.82, "B2GP-PLYP-D3(BJ)": 3.73, "CCSD(T)": 3.51}, "agreement": "They agree on its sign, and span 0.31 eV (9% of ωB97M-V's).", "of_which_eV": {"zero-point": -0.08, "spin–orbit": -0.05}, "dissociation_energy_of_Mo(O)MeCl⁻_into_these_in_ωB97M-V_eV": 5.23}, {"dissociative attachment": "e⁻ + Mo(O)MeCl → Mo(O)Me + Cl⁻", "eV": {"ωB97M-V": 1.08, "PBE0-D3(BJ)": 1.11, "r²SCAN-D4": 1.12, "B2GP-PLYP-D3(BJ)": 1.2, "CCSD(T)": 1.13}, "agreement": "They agree on its sign, and span 0.12 eV (11% of ωB97M-V's).", "of_which_eV": {"zero-point": -0.06, "spin–orbit": 0.0}, "dissociation_energy_of_Mo(O)MeCl⁻_into_these_in_ωB97M-V_eV": 2.72}, {"ion pair": "e⁻ + Mo(O)MeCl → Mo(O)Me⁺ + Cl⁻ + e⁻", "eV": {"ωB97M-V": 8.6, "PBE0-D3(BJ)": 8.67, "r²SCAN-D4": 8.71, "B2GP-PLYP-D3(BJ)": 8.62, "CCSD(T)": 8.65}, "agreement": "They agree on its sign, and span 0.11 eV (1% of ωB97M-V's).", "of_which_eV": {"zero-point": -0.05, "spin–orbit": 0.0}}]}], "notes": ["In ωB97M-V the lowest dissociative ionisation here is e⁻ + Mo(O)MeCl → MoOCl⁺ + CH3 + 2 e⁻, at 11.07 eV. It's the lowest in the other methods too.", "In ωB97M-V the lowest dissociative attachment here is e⁻ + Mo(O)MeCl → Mo(O)Me + Cl⁻, at 1.08 eV. It's the lowest in the other methods too."]}, "structures": [{"species": "Mo(O)MeCl", "spin": "triplet", "⟨S²⟩_in_ωB97M-V": 2.01, "spins_relaxed": ["singlet", "triplet"], "electronic_energies_of_other_low_spins_over_this_one_eV": {"singlet": {"ωB97M-V": 0.31, "PBE0-D3(BJ)": 0.33, "r²SCAN-D4": 0.24, "B2GP-PLYP-D3(BJ)": 0.3, "note": "This is a mixture of spins (⟨S²⟩ is 0.99 in ωB97M-V), so the pure singlet's gap may differ much. It's probably about twice as large."}}, "starts_relaxed": {"by the learned potential": 50, "by DFT": 10}, "in_ωB97X-D3(BJ)": {"parts": [{"part": "Mo", "count": 1, "Hirshfeld_charge_e": 0.74, "Hirshfeld_spin": 1.9}, {"part": "O", "count": 1, "distances_Å": {"Mo–O": 1.649}, "Hirshfeld_charge_e": -0.33, "Hirshfeld_spin": -0.05}, {"part": "Me", "count": 1, "distances_Å": {"Mo–C": 2.112}, "Hirshfeld_charge_e": -0.16, "Hirshfeld_spin": 0.07}, {"part": "Cl", "count": 1, "distances_Å": {"Mo–Cl": 2.286}, "Hirshfeld_charge_e": -0.25, "Hirshfeld_spin": 0.07}], "angles_degrees": {"C–Mo–Cl": [117], "C–Mo–O": [115], "Cl–Mo–O": [128]}, "zero_point_energy_eV": 1.064, "harmonic_wavenumbers_cm⁻¹": "91 108 125 213 406 552 576 616 1092 1225 1436 1438 3034 3108 3143", "atoms_Å": "Mo 0.000 0.000 0.000; O 0.729 -0.380 -1.429; C 0.337 1.971 0.681; H -0.615 2.504 0.785; H 0.972 2.526 -0.014; H 0.826 1.955 1.662; Cl -1.312 -1.349 1.297"}}, {"species": "Mo(O)MeCl⁺", "spin": "doublet", "⟨S²⟩_in_ωB97M-V": 0.76, "spins_relaxed": ["doublet", "quartet"], "starts_relaxed": {"by the learned potential": 28, "by DFT": 9}, "in_ωB97X-D3(BJ)": {"parts": [{"part": "Mo", "count": 1, "Hirshfeld_charge_e": 1.05, "Hirshfeld_spin": 0.94}, {"part": "O", "count": 1, "distances_Å": {"Mo–O": 1.617}, "Hirshfeld_charge_e": -0.17, "Hirshfeld_spin": -0.03}, {"part": "Me", "count": 1, "distances_Å": {"Mo–C": 2.022}, "Hirshfeld_charge_e": 0.11, "Hirshfeld_spin": 0.02}, {"part": "Cl", "count": 1, "distances_Å": {"Mo–Cl": 2.18}, "Hirshfeld_charge_e": 0.0, "Hirshfeld_spin": 0.07}], "angles_degrees": {"C–Mo–Cl": [109], "C–Mo–O": [105], "Cl–Mo–O": [112]}, "zero_point_energy_eV": 1.072, "harmonic_wavenumbers_cm⁻¹": "99 134 197 250 446 490 639 693 1165 1238 1354 1417 2852 3118 3203", "atoms_Å": "Mo 0.000 0.000 0.000; O 0.616 -0.044 -1.495; C -0.241 1.965 0.410; H -1.125 2.157 1.025; H -0.166 2.665 -0.419; H 0.683 2.029 1.041; Cl -1.938 -0.993 0.109"}}, {"species": "Mo(O)MeCl⁻", "spin": "doublet", "⟨S²⟩_in_ωB97M-V": 0.76, "spins_relaxed": ["doublet", "quartet"], "electronic_energies_of_other_low_spins_over_this_one_eV": {"quartet": {"ωB97M-V": 0.26, "PBE0-D3(BJ)": 0.09, "r²SCAN-D4": 0.08, "B2GP-PLYP-D3(BJ)": 0.32}}, "starts_relaxed": {"by the learned potential": 48, "by DFT": 16}, "in_ωB97X-D3(BJ)": {"parts": [{"part": "Mo", "count": 1, "Hirshfeld_charge_e": 0.22, "Hirshfeld_spin": 0.95}, {"part": "O", "count": 1, "distances_Å": {"Mo–O": 1.67}, "Hirshfeld_charge_e": -0.45, "Hirshfeld_spin": -0.03}, {"part": "Me", "count": 1, "distances_Å": {"Mo–C": 2.164}, "Hirshfeld_charge_e": -0.36, "Hirshfeld_spin": 0.04}, {"part": "Cl", "count": 1, "distances_Å": {"Mo–Cl": 2.356}, "Hirshfeld_charge_e": -0.41, "Hirshfeld_spin": 0.04}], "angles_degrees": {"C–Mo–Cl": [121], "C–Mo–O": [114], "Cl–Mo–O": [125]}, "zero_point_energy_eV": 1.031, "harmonic_wavenumbers_cm⁻¹": "29 110 132 199 338 505 533 551 1036 1153 1442 1449 3005 3071 3085", "atoms_Å": "Mo 0.000 0.000 0.000; O 0.635 -0.555 -1.442; C 0.452 2.075 0.413; H -0.147 2.749 -0.216; H 1.515 2.269 0.225; H 0.250 2.333 1.461; Cl -1.253 -1.296 1.516"}}], "notes_on_the_results": {"doubts": ["ωB97M-V is 0.46 eV from CCSD(T) for e⁻ + Mo(O)MeCl → MoMeCl⁺ + O⁻ + e⁻ (and over 0.35 eV for 1 more threshold), so the main value is unsure.", "CCSD(T) is unsure, since its triples move it by 0.76 eV for e⁻ + Mo(O)MeCl → MoMeCl + O⁺ + 2 e⁻ (and over 0.6 eV for 3 more thresholds).", "The methods disagree on the spin of MoOCl⁻: the quintet is lower in PBE0-D3(BJ) and r²SCAN-D4, by up to 0.12 eV. The relaxed MoOCl⁻ is taken as the triplet in every method.", "The methods disagree on the spin of Mo(O)Me⁻: the quintet is lower in PBE0-D3(BJ) and r²SCAN-D4, by up to 0.16 eV. The relaxed Mo(O)Me⁻ is taken as the triplet in every method.", "In the reference determinant of B2GP-PLYP-D3(BJ), Mo(O)Me⁻ is a mixture of spins (⟨S²⟩ is 2.21, against 2.00 for a pure triplet), which makes B2GP-PLYP-D3(BJ) less sure."]}, "run_times": ["search over shapes, conformers and spins, with the learned potential OrbMol-v2, 3 runs (6 to 7 atoms): 21 to 36 s each on 4 vCPUs (AMD EPYC, Intel Xeon).", "ωB97X-D3(BJ) relaxations of a neutral species, with its vibrations, and its single points in four functionals and with spin–orbit coupling, and its ions at that structure, its Hartree–Fock orbitals and its dipole in small fields, in PySCF, 7 runs (1 to 7 atoms): 20 to 979 s each on 4 vCPUs (AMD EPYC).", "CCSD(T) in a quadruple-zeta basis, in PySCF, 6 runs (7 atoms): 350 to 1,015 s each on 16 vCPUs (AMD EPYC, Intel Xeon).", "search over the ions' shapes, conformers and spins, with the learned potential OrbMol-v2, 5 runs (3 to 7 atoms): 24 to 56 s each on 4 vCPUs (AMD EPYC, Intel Xeon).", "ωB97X-D3(BJ) relaxations of a cation, with its vibrations, and its single points in four functionals and with spin–orbit coupling, in PySCF, 7 runs (1 to 7 atoms): 7 to 821 s each on 4 vCPUs (AMD EPYC, Intel Xeon).", "ωB97X-D3(BJ) relaxations of an anion, with its vibrations, and its single points in four functionals and with spin–orbit coupling, in PySCF, 7 runs (1 to 7 atoms): 10 to 2,138 s each on 4 vCPUs (AMD EPYC).", "CCSD(T) in a quadruple-zeta basis, in PySCF, 18 runs (3 to 6 atoms): 132 to 781 s each on 8 vCPUs (AMD EPYC, Intel Xeon).", "CCSD(T) in a quadruple-zeta basis, in PySCF, 9 runs (1 to 4 atoms): 5 to 14 s each on 4 vCPUs (AMD EPYC)."]}